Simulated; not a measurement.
{"series": "the step Si–H–Si → Si–Si + H on a nearby anion, in a cell of charge +1, at the O vacancy of amorphous SiO₂ in a stack of SiO₂ on the polar faces of 4H-SiC, by its depth at interface 1, the Si face, (0001), of 4H-SiC under SiO₂", "what_changes": "its depth, and with it the local bonds and strain, which differ from site to site", "about": "These values are gathered from the members' own records, and the series may have further members that aren't given here. A pair of members is compared in the methods that have both. The methods disagree on it if two put it in opposite orders, each by more than any stated margin, and it's otherwise too close to tell if one is within that margin. Signs are counted likewise. A percentage is null where the mean size is within the margin. Agreement between methods doesn't show that they're right.", "quantities": [{"quantity": "the barrier from the start, in eV", "methods_and_checks": ["Plane-wave PAW DFT, with waves that fade out about a cutoff of 510 eV and end at 561, the one k-point (¼, ¼, ¼) and 0.01 eV of Gaussian smearing. A learned potential proposed each route, and r²SCAN and HSE06 each relaxed its ends and its elastic band, unless a member's note says otherwise. The other hybrids are single points on HSE06's path, and the other functionals on r²SCAN's. Each member has its own lowest route, so the partner atoms can differ, as well as what the series changes. A route has a start and an end. Each is this route's own local minimum, with the reactants or the products side by side, and their lowest form can lie well under it. Against 10 measured activation energies of H₂'s reaction with dangling bonds and of the H's loss, with zero-point terms, HSE06 was 0.35 eV off on average (16% of their size). That missed our marks, but beat predicting no change between like cases. The others' mean misses were: HISS 0.36 eV (17%), r²SCAN 0.39 eV (18%). At the Si and Ge of a channel, its barriers counted from H₂ in the gas were on average 0.33 eV too low (21%), and its energies to free an H atom 0.48 eV too high (18%). Some of the measured barriers count from H₂ dissolved in the oxide, which could move that first error by 0.1 eV (6%) either way. Those are all in Si, SiGe, SiC or SiO₂, and no other material's, passivant's or step's energy was checked."], "members": [{"member": "at a depth of 0.9 Å (O253, which was bonded to four O)", "note": "In r²SCAN another route's end, with the products placed otherwise, lies 0.50 eV under this one's, so the barrier from there is that much higher.", "HSE06": 2.41, "HISS": 2.63, "r²SCAN": 2.41}, {"member": "at a depth of 3.1 Å (O278, which was bonded to four O)", "HSE06": 2.37, "HISS": 2.6, "r²SCAN": 2.39}, {"member": "at a depth of 3.5 Å (O232, which was bonded to four O)", "note": "In r²SCAN another route's end, with the products placed otherwise, lies 0.07 eV under this one's, so the barrier from there is that much higher.", "HSE06": 2.55, "HISS": 2.82, "r²SCAN": 2.54}, {"member": "at a depth of 5.2 Å (O221, which was bonded to four O)", "note": "In r²SCAN another route's end, with the products placed otherwise, lies 0.15 eV under this one's, so the barrier from there is that much higher.", "HSE06": 2.44, "HISS": 2.68, "r²SCAN": 2.48}], "agreement": {"margin": 0.05, "all methods": {"on_each_member's_sign": {"agree": 4, "disagree": 0}, "on_each_pair's_order": {"agree": 4, "disagree": 0, "too_close_to_tell": 2}}, "HISS against HSE06": {"on_each_member's_sign": {"agree": 4, "disagree": 0}, "on_each_pair's_order": {"agree": 4, "disagree": 0, "too_close_to_tell": 2}, "mean_difference": 0.24, "mean_absolute_difference_as_percent_of_the_mean_size": 9.8, "mean_absolute_difference_in_changes_between_members_as_percent_of_their_mean_size": 28.1}, "r²SCAN against HSE06": {"on_each_member's_sign": {"agree": 4, "disagree": 0}, "on_each_pair's_order": {"agree": 4, "disagree": 0, "too_close_to_tell": 2}, "mean_difference": 0.0125, "mean_absolute_difference_as_percent_of_the_mean_size": 0.7, "mean_absolute_difference_in_changes_between_members_as_percent_of_their_mean_size": 29.8}}}, {"quantity": "the reverse barrier, in eV", "methods_and_checks": ["Plane-wave PAW DFT, with waves that fade out about a cutoff of 510 eV and end at 561, the one k-point (¼, ¼, ¼) and 0.01 eV of Gaussian smearing. A learned potential proposed each route, and r²SCAN and HSE06 each relaxed its ends and its elastic band, unless a member's note says otherwise. The other hybrids are single points on HSE06's path, and the other functionals on r²SCAN's. Each member has its own lowest route, so the partner atoms can differ, as well as what the series changes. A route has a start and an end. Each is this route's own local minimum, with the reactants or the products side by side, and their lowest form can lie well under it. Against 10 measured activation energies of H₂'s reaction with dangling bonds and of the H's loss, with zero-point terms, HSE06 was 0.35 eV off on average (16% of their size). That missed our marks, but beat predicting no change between like cases. The others' mean misses were: HISS 0.36 eV (17%), r²SCAN 0.39 eV (18%). At the Si and Ge of a channel, its barriers counted from H₂ in the gas were on average 0.33 eV too low (21%), and its energies to free an H atom 0.48 eV too high (18%). Some of the measured barriers count from H₂ dissolved in the oxide, which could move that first error by 0.1 eV (6%) either way. Those are all in Si, SiGe, SiC or SiO₂, and no other material's, passivant's or step's energy was checked."], "members": [{"member": "at a depth of 0.9 Å (O253, which was bonded to four O)", "note": "In r²SCAN another route's end, with the products placed otherwise, lies 0.50 eV under this one's, so the barrier from there is that much higher.", "HSE06": 1.55, "HISS": 1.63, "r²SCAN": 1.45}, {"member": "at a depth of 3.1 Å (O278, which was bonded to four O)", "HSE06": 2.17, "HISS": 2.33, "r²SCAN": 2.05}, {"member": "at a depth of 3.5 Å (O232, which was bonded to four O)", "note": "In r²SCAN another route's end, with the products placed otherwise, lies 0.07 eV under this one's, so the barrier from there is that much higher.", "HSE06": 1.62, "HISS": 1.74, "r²SCAN": 1.51}, {"member": "at a depth of 5.2 Å (O221, which was bonded to four O)", "note": "In r²SCAN another route's end, with the products placed otherwise, lies 0.15 eV under this one's, so the barrier from there is that much higher.", "HSE06": 1.49, "HISS": 1.55, "r²SCAN": 1.4}], "agreement": {"margin": 0.05, "all methods": {"on_each_member's_sign": {"agree": 4, "disagree": 0}, "on_each_pair's_order": {"agree": 5, "disagree": 0, "too_close_to_tell": 1}}, "HISS against HSE06": {"on_each_member's_sign": {"agree": 4, "disagree": 0}, "on_each_pair's_order": {"agree": 6, "disagree": 0}, "mean_difference": 0.105, "mean_absolute_difference_as_percent_of_the_mean_size": 6.1, "mean_absolute_difference_in_changes_between_members_as_percent_of_their_mean_size": 16.1}, "r²SCAN against HSE06": {"on_each_member's_sign": {"agree": 4, "disagree": 0}, "on_each_pair's_order": {"agree": 5, "disagree": 0, "too_close_to_tell": 1}, "mean_difference": -0.105, "mean_absolute_difference_as_percent_of_the_mean_size": 6.1, "mean_absolute_difference_in_changes_between_members_as_percent_of_their_mean_size": 4.7}}}, {"quantity": "the reaction energy, in eV", "methods_and_checks": ["Plane-wave PAW DFT, with waves that fade out about a cutoff of 510 eV and end at 561, the one k-point (¼, ¼, ¼) and 0.01 eV of Gaussian smearing. A learned potential proposed each route, and r²SCAN and HSE06 each relaxed its ends and its elastic band, unless a member's note says otherwise. The other hybrids are single points on HSE06's path, and the other functionals on r²SCAN's. Each member has its own lowest route, so the partner atoms can differ, as well as what the series changes. A route has a start and an end. Each is this route's own local minimum, with the reactants or the products side by side, and their lowest form can lie well under it. Against 10 measured activation energies of H₂'s reaction with dangling bonds and of the H's loss, with zero-point terms, HSE06 was 0.35 eV off on average (16% of their size). That missed our marks, but beat predicting no change between like cases. The others' mean misses were: HISS 0.36 eV (17%), r²SCAN 0.39 eV (18%). At the Si and Ge of a channel, its barriers counted from H₂ in the gas were on average 0.33 eV too low (21%), and its energies to free an H atom 0.48 eV too high (18%). Some of the measured barriers count from H₂ dissolved in the oxide, which could move that first error by 0.1 eV (6%) either way. Those are all in Si, SiGe, SiC or SiO₂, and no other material's, passivant's or step's energy was checked."], "members": [{"member": "at a depth of 0.9 Å (O253, which was bonded to four O)", "note": "In r²SCAN another route's end, with the products placed otherwise, lies 0.50 eV under this one's, so the barrier from there is that much higher.", "HSE06": 0.87, "HISS": 1.0, "r²SCAN": 0.96}, {"member": "at a depth of 3.1 Å (O278, which was bonded to four O)", "HSE06": 0.2, "HISS": 0.27, "r²SCAN": 0.33}, {"member": "at a depth of 3.5 Å (O232, which was bonded to four O)", "note": "In r²SCAN another route's end, with the products placed otherwise, lies 0.07 eV under this one's, so the barrier from there is that much higher.", "HSE06": 0.93, "HISS": 1.08, "r²SCAN": 1.02}, {"member": "at a depth of 5.2 Å (O221, which was bonded to four O)", "note": "In r²SCAN another route's end, with the products placed otherwise, lies 0.15 eV under this one's, so the barrier from there is that much higher.", "HSE06": 0.95, "HISS": 1.13, "r²SCAN": 1.07}], "agreement": {"margin": 0.05, "all methods": {"on_each_member's_sign": {"agree": 4, "disagree": 0}, "on_each_pair's_order": {"agree": 5, "disagree": 0, "too_close_to_tell": 1}}, "HISS against HSE06": {"on_each_member's_sign": {"agree": 4, "disagree": 0}, "on_each_pair's_order": {"agree": 5, "disagree": 0, "too_close_to_tell": 1}, "mean_difference": 0.133, "mean_absolute_difference_as_percent_of_the_mean_size": 18.0, "mean_absolute_difference_in_changes_between_members_as_percent_of_their_mean_size": 15.2}, "r²SCAN against HSE06": {"on_each_member's_sign": {"agree": 4, "disagree": 0}, "on_each_pair's_order": {"agree": 5, "disagree": 0, "too_close_to_tell": 1}, "mean_difference": 0.108, "mean_absolute_difference_as_percent_of_the_mean_size": 14.6, "mean_absolute_difference_in_changes_between_members_as_percent_of_their_mean_size": 6.5}}}]}